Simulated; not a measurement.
{"material": "amorphous InGaZnO₄", "defect": "La in place of In", "method": "These results are calculated by density functional theory, in the hybrid HSE06 unless a key names another functional. The film is modelled by 6 periodic cells, with no surface, which were chosen from 8 for a low energy and a wide gap. First the learned potential PET-MAD-S 1.6 quenched them from the melt at about 60 K/ps, with springs to keep hot anions from pairing. r²SCAN then aged each by keeping whichever of over 100 local disturbances lowered it, and r²SCAN+rVV10 relaxed it to zero stress. Plain r²SCAN then relaxed its atoms once more. Each site is a random In atom of a cell. The film only relaxes about the defect, and isn't melted or annealed with it, so an impurity that was there during growth may be bonded otherwise. Our plane-wave PAW DFT code relaxed each charge at fixed volume and spin, first in r²SCAN (500 eV) from distorted starts and from the neighbouring charges' structures, and then in HSE06 (450 eV) from the best of those, at the k-point (¼, ¼, ¼), with Γ too for the band edges. Spin–orbit coupling and zero-point motion are left out. Charged cells have Kumagai and Oba's correction, and vertical levels that of Gake et al., both in our own code, with the film's dielectric constants from perturbation theory in r²SCAN, at Γ in one to three of its cells.", "known_error": "In our tests, mostly on vacancies, H and main-group guests in oxides and nitrides, a site's thermodynamic level in HSE06 moved by 0.05 eV in VASP at the same structures (root mean square), by 0.2 in a cell four times as large, and by 0.2 with 60% more starts, which moved a mean of six sites by 0.1. Most hardly moved, and a few by 1 eV or more. Those starts moved HSE06's vertical levels by 0.4 eV, and formation energies in both HSE06 and r²SCAN by 0.2, apart from two sites in Si₃N₄. Where we compared them, HSE06's gaps of such cells lay from about 1.5 eV under measured ones (SiO₂ and AlN) to about 1 over (Nb₂O₅), so whether a level near an edge is in a real film's gap isn't settled.", "check_against_measurements": "In HSE06, eleven vertical levels in amorphous oxides were 0.9 eV from measured absorption, photoemission and detrapping energies (root mean square), which misses our bar of 0.6, though an absorption also has the attraction that these leave out. The error in a change was 1.2 eV, against 2.1 for predicting none. HSE06's thermodynamic levels in two silicate glasses failed against redox potentials in melts: under 80% of pairs were in order, and changes were worse than predicting none. A melt compensates each charge and these cells don't, and the errors follow the defect's charge, by about 1 eV for each unit.", "definitions": "A level is the Fermi level at which two relaxed charges are equal in energy, whatever barrier lies between them. A vertical level keeps the atoms of its first charge, and has no attraction between electron and hole. Each method's edges are its own highest filled and lowest empty levels of the same cell with nothing added. They can be tail states, and they and the film's own traps can lie on the miscoordinated atoms that a fast quench leaves. U is the level at which a charge gains an electron less that at which it loses one. It is given only at sites where every carrier is on or beside the defect, and the spin on the La changes in both steps with no bond between anions made or broken, so its mean needn't be the difference of the mean levels. A carrier counts as spread if under about half of it lies in a sphere of 15 atoms' volume. So small a cell can't hold a shallow, hydrogen-like state. A state with no unpaired electron is spin-restricted. Each method has its own state of each charge, which is the lowest that it found, except that one with a spread carrier has to be 0.7 eV lower to count, and one with a carrier trapped elsewhere 0.5 eV. Charges that weren't tried can be lower, as the film itself can trap further carriers. A bond is any contact within 0.45 Å of the covalent radii's sum that no third atom bridges at over 80°. Formation energies have the Fermi level at the method's own valence edge, and exchange atoms with double hcp La and tetragonal In. They leave out what the glass itself gained, where undoing the defect shows a gain. If the La held all the change, its formal valence would be the charge plus 3. An atom's spin or share is that in its Voronoi cell.", "charges_tried": ["+1", "0", "−1"], "site": "1 of 6", "place_angstrom": [0.57, 8.9, 2.4], "bonds_of_the_In_that_was_there_in_r2scan": "O at 2.09, O at 2.13, O at 2.17, O at 2.20, O at 2.25 Å", "the_host_cells_atoms_by_number_of_bonds_in_r2scan": {"Ga": {"4": 6, "5": 8, "6": 1}, "In": {"5": 6, "6": 9}, "O": {"2": 1, "3": 20, "4": 38, "5": 1}, "Zn": {"4": 11, "5": 3, "6": 1}}, "structure_before_relaxing_made_from_the_r2scan_host": {"lattice_angstrom": [[10.942, -0.154, -0.306], [-0.154, 10.827, 0.158], [-0.302, 0.157, 10.75]], "positions_angstrom": {"Ga1": [3.92, 10.62, 8.98], "Ga2": [4.67, 2.75, 1.48], "Ga3": [8.18, 0.43, 5.32], "Ga4": [5.01, 9.77, 6.33], "Ga5": [0.41, 10.18, 9.8], "Ga6": [4.98, 7.7, 8.51], "Ga7": [7.88, 6.59, 10.1], "Ga8": [2.89, 10.76, 1.01], "Ga9": [5.82, 5.01, 3.67], "Ga10": [0.45, 5.38, 10.34], "Ga11": [8.26, 3.6, 6.56], "Ga12": [8.92, 6.56, 2.73], "Ga13": [6.26, 7.88, 3.9], "Ga14": [7.44, 6.81, 6.64], "Ga15": [8.37, 9.06, 1.46], "In16": [-0.2, 1.94, 5.29], "In17": [5.55, 2.37, 5.08], "In18": [5.66, 10.84, 2.97], "In19": [5.35, 5.43, 0.11], "In20": [1.69, 7.91, 7.05], "In21": [1.86, 0.28, 6.72], "In22": [2.35, 1.67, 3.27], "In23": [3.07, 6.03, 2.58], "In24": [0.12, 4.09, 2.6], "In25": [2.75, 7.51, -0.29], "In26": [2.45, 4.02, 5.53], "In27": [7.82, 9.44, 8.82], "In28": [8.68, 3.73, 10.2], "In29": [10.15, 1.23, 0.97], "O30": [9.84, 9.07, 9.24], "O31": [10.08, 5.34, 3.38], "O32": [4.79, 6.64, 4.02], "O33": [7.09, 9.92, 10.76], "O34": [3.82, 6.34, 9.24], "O35": [3.52, 3.52, 7.54], "O36": [9.29, 3.31, 8.1], "O37": [1.39, 9.42, 11.23], "O38": [9.79, 8.13, 3.26], "O39": [4.58, 4.26, 5.17], "O40": [9.6, 5.67, 9.81], "O41": [1.33, 4.12, 9.21], "O42": [6.87, 3.57, 4.03], "O43": [8.33, 0.29, 7.45], "O44": [0.33, 1.56, 7.42], "O45": [2.93, 1.9, 1.26], "O46": [1.66, 6.07, 0.93], "O47": [4.3, 7.04, 1.15], "O48": [4.81, 9.42, 4.46], "O49": [6.53, 3.07, 7.01], "O50": [3.78, 11.0, 7.17], "O51": [2.11, 4.25, 3.4], "O52": [8.77, 2.26, 5.42], "O53": [2.21, -0.34, 2.62], "O54": [9.93, 10.03, 1.48], "O55": [2.04, 1.89, 5.3], "O56": [8.43, 5.36, 6.09], "O57": [6.29, 0.52, 5.81], "O58": [7.02, 4.96, 10.36], "O59": [2.82, 0.84, 9.75], "O60": [5.72, 6.28, 7.21], "O61": [6.14, 7.41, 10.08], "O62": [4.22, 3.69, 10.53], "O63": [6.76, 8.94, 2.45], "O64": [2.45, 5.96, 6.43], "O65": [1.06, 6.87, 9.0], "O66": [7.18, 8.17, 5.47], "O67": [4.83, 4.52, 2.15], "O68": [5.95, 9.24, 7.88], "O69": [6.26, 1.79, 1.43], "O70": [7.18, 6.3, 3.23], "O71": [4.48, 1.68, 3.42], "O72": [1.47, 9.47, 5.53], "O73": [0.13, 1.08, 10.25], "O74": [8.47, 7.42, 11.72], "O75": [7.66, 0.65, 3.5], "O76": [-0.36, 7.47, 6.56], "O77": [9.75, 10.63, 5.23], "O78": [3.97, 8.96, 9.68], "O79": [1.44, 9.65, 8.36], "O80": [11.18, 1.84, 2.84], "O81": [5.44, 1.08, 9.13], "O82": [4.58, 10.18, 1.33], "O83": [0.31, 4.06, 5.92], "O84": [2.0, 7.68, 3.3], "O85": [8.15, 7.33, 8.29], "O86": [9.11, 3.06, 1.6], "O87": [3.84, 8.24, 6.88], "O88": [8.72, 1.49, -0.64], "O89": [0.32, 3.55, 0.58], "Zn90": [0.23, 3.51, 7.78], "Zn91": [1.79, 2.4, -0.31], "Zn92": [9.68, 1.3, 8.42], "Zn93": [5.19, 4.44, 7.19], "Zn94": [7.72, 2.47, 2.73], "Zn95": [6.65, 0.99, 10.67], "Zn96": [2.66, 5.19, 8.29], "Zn97": [6.65, 1.21, 7.69], "Zn98": [10.31, 8.85, 5.02], "Zn99": [5.57, 8.6, 0.63], "Zn100": [10.29, 5.62, 5.32], "Zn101": [4.0, 2.49, 9.1], "Zn102": [2.89, 9.17, 4.14], "Zn103": [4.2, 6.64, 5.83], "Zn104": [10.15, 7.34, 8.29], "La105": [0.57, 8.9, 2.4]}}, "gap_in_hse06_ev": 2.77, "gap_in_r2scan_ev": 1.57, "levels": [{"charges": "+1/0", "above_valence_edge_in_hse06_ev": 0.22, "below_conduction_edge_in_hse06_ev": 2.55, "notes_on_hse06": ["Here the spin changes on the atoms beside the La, and hardly on the La itself."]}, {"charges": "0/−1", "above_valence_edge_in_hse06_ev": null, "below_conduction_edge_in_hse06_ev": null, "notes_on_hse06": ["Here there is no value, as a carrier is spread over the cell at charge −1."]}], "vertical_levels": [{"from_charge": "+1", "to_charge": "0", "above_valence_edge_in_hse06_ev": 1.47, "below_conduction_edge_in_hse06_ev": 1.3}], "states_in_hse06": [{"charge": "+1", "unpaired_electrons": 1, "carriers": "on or beside the defect", "lowest_of_the_charges_tried_at_fermi_levels": "below 0.22 eV", "correction_included_in_hse06_ev": 0.26, "bonds_of_the_added_La": "O at 2.21, O at 2.46, O at 2.47, O at 2.56, O at 2.58, O at 2.62, O at 3.06, O at 3.08 Å", "atoms_with_most_spin": [{"atom": "O54", "spin": 0.82, "from_the_added_atom_angstrom": 2.6, "bonds": "Ga at 1.92, In at 2.14, La at 2.62 Å"}, {"atom": "O38", "spin": 0.11, "from_the_added_atom_angstrom": 2.5, "bonds": "Ga at 1.92, Zn at 1.98, Ga at 2.08, La at 2.46 Å"}], "other_minima": [{"uncorrected_energy_over_this_in_hse06_ev": -0.3, "unpaired_electrons": 1, "carriers": "some trapped elsewhere in the film"}], "unpaired_electrons_tried_in_either_method": [1], "starts": {"HSE06": 3, "r²SCAN": 16}, "largest_force_ev_per_angstrom": 0.03, "relaxed_positions_of_atoms_that_moved_over_0.15_angstrom": {"In20": [1.65, 8.02, 6.8], "In22": [2.34, 1.46, 3.32], "In25": [2.8, 7.51, -0.43], "In29": [10.21, 1.35, 1.05], "O31": [10.3, 5.67, 3.28], "O37": [1.51, 9.42, 11.1], "O38": [9.4, 8.28, 3.14], "O43": [8.33, 0.31, 7.61], "O46": [1.54, 6.26, 1.0], "O48": [4.95, 9.36, 4.49], "O53": [2.26, -0.48, 2.54], "O66": [7.5, 8.06, 5.36], "O68": [6.06, 9.15, 7.77], "O71": [4.45, 1.53, 3.52], "O72": [1.69, 9.64, 5.47], "O84": [2.23, 7.5, 3.57], "O86": [9.14, 3.2, 1.71], "O88": [8.75, 1.54, -0.46], "Zn98": [9.5, 8.7, 5.07], "La105": [0.62, 8.29, 2.28]}}, {"charge": "0", "unpaired_electrons": 0, "lowest_of_the_charges_tried_at_fermi_levels": "above 0.22 eV", "formation_energy_in_r2scan_ev": -5.37, "bonds_of_the_added_La": "O at 2.26, O at 2.42, O at 2.43, O at 2.49, O at 2.55, O at 2.70, O at 3.03 Å", "unpaired_electrons_tried_in_either_method": [0], "starts": {"HSE06": 1, "r²SCAN": 6}, "largest_force_ev_per_angstrom": 0.016, "relaxed_positions_of_atoms_that_moved_over_0.15_angstrom": {"Ga12": [8.81, 6.46, 2.66], "In20": [1.64, 8.01, 6.85], "In22": [2.35, 1.5, 3.3], "O31": [10.21, 5.5, 3.29], "O37": [1.5, 9.46, 11.09], "O38": [9.39, 8.13, 3.23], "O46": [1.55, 6.32, 0.97], "O53": [2.3, -0.44, 2.55], "O66": [7.46, 8.07, 5.38], "O68": [6.05, 9.16, 7.78], "O70": [7.1, 6.21, 3.12], "O72": [1.66, 9.61, 5.48], "O84": [2.19, 7.52, 3.56], "Zn98": [9.5, 8.68, 5.08], "La105": [0.54, 8.44, 2.3]}}, {"charge": "−1", "unpaired_electrons": 1, "carriers": "some spread over the cell", "bonds_of_the_added_La": "O at 2.26, O at 2.41, O at 2.44, O at 2.49, O at 2.55, O at 2.68, O at 3.03 Å", "atoms_with_most_spin": [{"atom": "In16", "spin": 0.03, "from_the_added_atom_angstrom": 5.4, "bonds": "O at 2.07, O at 2.18, O at 2.19, O at 2.19, O at 2.25, O at 2.33 Å"}], "other_minima": [{"uncorrected_energy_over_this_in_hse06_ev": 0.12, "unpaired_electrons": 1}], "unpaired_electrons_tried_in_either_method": [1], "starts": {"HSE06": 3, "r²SCAN": 10}, "largest_force_ev_per_angstrom": 0.013, "relaxed_positions_of_atoms_that_moved_over_0.15_angstrom": {"Ga12": [8.8, 6.46, 2.66], "In20": [1.63, 8.01, 6.85], "In22": [2.34, 1.5, 3.29], "O31": [10.22, 5.51, 3.29], "O37": [1.5, 9.46, 11.09], "O38": [9.38, 8.13, 3.23], "O46": [1.55, 6.33, 0.97], "O53": [2.29, -0.45, 2.55], "O66": [7.45, 8.07, 5.38], "O68": [6.05, 9.16, 7.78], "O70": [7.1, 6.21, 3.13], "O72": [1.66, 9.61, 5.48], "O84": [2.18, 7.52, 3.55], "Zn98": [9.49, 8.68, 5.08], "La105": [0.54, 8.43, 2.3]}}]}